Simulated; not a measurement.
{"formula": "BiPaTe4", "space_group": "P2/m", "property": "Bader charges", "method": {"name": "r²SCAN+rVV10, with Bader's analysis of the density", "program": "our DFT code", "known_error": "In our tests on over 100 crystals, our DFT code's and VASP's mean charges of an element differed by 0.01 e in the median, and by about 0.3 e at most, in perchlorates, where our DFT code's match a calculation with all the electrons."}, "notes": ["Sites are numbered by element in the order of the structure's list, and are given only where an element's atoms differ by 0.05 e or more.", "A Bader charge is not an oxidation state: in a salt it's usually smaller, and in an alloy it also counts how the atoms share the space.", "Our own script averages the atoms' charges, and gives any maximum of the density on a bond between two like atoms of a non-metal or metalloid to those atoms.", "The values leave out spin–orbit coupling.", "The remaining notes are on the crystal's structure and ground state.", "Few compounds of Pa have been made, so a missing competing phase is likelier than usual.", "Without spin–orbit coupling, the gap in r²SCAN+rVV10 of a compound of Pb, Bi or Po can be far wider than the real one, as it is in PbTe and Bi₂Te₃.", "With spin–orbit coupling a gap in r²SCAN+rVV10 is usually too narrow, so it needn't be nearer the real one than the gap without."], "values": {"mean_charges_e": {"Bi": 0.83, "Pa": 1.89, "Te": -0.68}, "charges_of_unlike_sites_e": {"Te1": -0.73, "Te2": -0.63}, "mean_basin_volumes_Å3": {"Bi": 26.5, "Pa": 22.3, "Te": 44.2}}, "structure": {"cell": {"a": 7.529, "b": 4.387, "c": 7.292, "beta": 110.31}, "sites": [["Bi", "1a", 0, 0, 0], ["Pa", "1e", 0.5, 0.5, 0], ["Te", "2m", 0.2602, 0, 0.7439], ["Te", "2n", 0.2686, 0.5, 0.2578]], "relaxed_in": "r²SCAN+rVV10", "starting_structure": "a calculated one from the Alexandria database"}, "ground_state": {"method": "r²SCAN+rVV10", "program": "our DFT code", "energy_above_hull_meV_per_atom": 46, "magnetic_order": "none"}, "run_times": {"this_property": ["Our DFT code, r²SCAN+rVV10 single point with Bader charges (6 atoms, 168 k-points): 21 s on 4 vCPUs (AMD EPYC)."]}}